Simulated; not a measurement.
{"formula": "BiPCl", "space_group": "C2/m", "property": "spin–orbit splittings at the band edges", "method": {"name": "r²SCAN with spin–orbit coupling", "program": "dft", "known_error": "In our tests on 11 semiconductors with no atom heavier than tellurium, r²SCAN's split-off energies were typically 5% under the measured ones (in Carrier and Wei, arXiv:cond-mat/0403409), while its gaps are usually too narrow, and its spin splittings have had only one test against measurement (Sakano et al., arXiv:1205.3005)."}, "notes": ["The bands, and so the gap, were made self-consistent with spin–orbit coupling, with no atom moved.", "The crystal has an inversion, which with time reversal keeps every level twofold, so no band's spins are split.", "Coordinates of k are in the reciprocal axes of the conventional cell.", "The remaining notes are on the crystal's structure and ground state.", "Without spin–orbit coupling, the gap in r²SCAN+rVV10 of a compound of Pb, Bi or Po can be far wider than the real one, as it is in PbTe and Bi₂Te₃.", "With spin–orbit coupling a gap in r²SCAN+rVV10 is usually too narrow, so it needn't be nearer the real one than the gap without."], "caution": "Some of these results are doubtful; see the notes after them.", "values": {"r²SCAN_gap_without_the_coupling_eV": 0.76, "r²SCAN_gap_with_the_coupling_eV": 0.12, "valence_top_at": "zone-boundary point k = (1, 0, −0.5)", "conduction_bottom_at": "near k = (0, 0, 0.49)", "valence_spin_splitting_meV": 0, "valence_spin_splitting_coefficient_α_eV_Å": 0, "conduction_spin_splitting_meV": 0, "conduction_spin_splitting_coefficient_α_eV_Å": 0}, "structure": {"cell": {"a": 9.558, "b": 4.172, "c": 8.039, "beta": 96.5}, "sites": [["Bi", "4i", 0.1736, 0, 0.2716], ["P", "4i", 0.3932, 0, 0.5292], ["Cl", "4i", 0.1279, 0, 0.8466]], "relaxed_in": "r²SCAN+rVV10", "starting_structure": "a calculated one from the Alexandria database"}, "ground_state": {"method": "r²SCAN+rVV10", "program": "dft", "energy_above_hull_meV_per_atom": 0, "magnetic_order": "none"}, "notes_on_the_results": {"notes": ["In so narrow a gap the coupling may have inverted the bands, which this calculation doesn't check.", "Without the coupling, neither edge is a threefold level that lies clear of the other bands, so no split-off energy is given."]}, "run_times": {"this_property": ["r²SCAN single point, 2 runs (6 atoms): 7 s (72 k-points) and 11 s (240 k-points) on 4 vCPUs (Intel Xeon).", "r²SCAN single point with band energies (6 atoms, 160 k-points, bands at 238 k-points): 13 s on 16 vCPUs (Intel Xeon).", "r²SCAN single point with band energies (6 atoms, 160 k-points, bands at 31 k-points): 14 s on 4 vCPUs (Intel Xeon).", "r²SCAN+SOC single point with band energies (6 atoms, 98 k-points, with a search for the band edges over many further k-points): 12 s on 16 vCPUs (Intel Xeon).", "Together these used 8.8 vCPU-minutes."]}}